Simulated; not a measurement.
{"formula": "PdTeS", "space_group": "P3m1", "property": "band gap", "method": {"name": "HSE06, without phonons or spin–orbit coupling, but for the values that name the coupling", "program": "dft", "known_error": "In our tests HSE06 closed several narrow gaps, of up to 0.3 eV, and an optical one of 0.75 eV. A zero can also be false where the real crystal has a lower symmetry."}, "notes": ["The calculation keeps the crystal's symmetry, so it could miss a gap that needs orbitals or charges to order, or atoms to pair."], "values": {"band_gap_eV": 0.0, "band_gap_with_spin_orbit_eV": 0.0}, "structure": {"cell": {"a": 3.82, "c": 4.837}, "sites": [["Pd", "1a", 0, 0, 0], ["Te", "1b", "1/3", "2/3", 0.2992], ["S", "1c", "2/3", "1/3", 0.7559]], "relaxed_in": "r²SCAN+rVV10", "starting_structure": "a calculated one from the Alexandria database"}, "ground_state": {"method": "r²SCAN+rVV10", "program": "dft", "energy_above_hull_meV_per_atom": 54, "band_gap_eV": 0.0, "band_gap_with_spin_orbit_eV": 0.0, "magnetic_order": "none"}, "notes_on_the_results": {"notes": ["When HSE06 is made self-consistent with spin–orbit coupling, there is still no gap."]}, "run_times": {"this_property": ["HSE06 single point with band energies (3 atoms, 288 k-points, bands at 5 k-points): 12 s on 16 vCPUs (AMD EPYC).", "HSE06 single point (3 atoms, 288 k-points): 5 s on 16 vCPUs (AMD EPYC).", "r²SCAN+SOC single point with band energies (3 atoms, 525 k-points, with a search for the band edges over many further k-points): 19 s on 4 vCPUs (Intel Xeon).", "HSE06+SOC single point with band energies (3 atoms, 288 k-points, bands at 2 k-points): 5.0 min on 16 vCPUs (Intel Xeon).", "r²SCAN single point, 2 runs (3 atoms): 4 s (144 k-points) and 31 s (3,888 k-points) on 4 vCPUs (Intel Xeon).", "r²SCAN single point with band energies (3 atoms, 800 k-points, bands at 394 k-points): 22 s on 4 vCPUs (Intel Xeon).", "Together these used 90 vCPU-minutes."]}}